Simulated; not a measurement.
{"formula": "C7H7ClCuN", "space_group": "P2_1/c", "property": "orbital make-up of the electronic states", "method": {"name": "r²SCAN+rVV10, with Löwdin's projections of the states", "program": "our DFT code", "known_error": "In our tests on 61 crystals, our DFT code and VASP agreed within 0.05 eV on a centre and 1 point on a share nine times in ten, but another choice of orbitals often changes a share by 10 to 60% of itself, and typically moves a centre by 0.1 eV, or by 0.3 for an early metal's d and 0.7 for a metal's p."}, "notes": ["Our DFT code projects the states on free atoms' orbitals, made orthogonal by Löwdin's method, and our own script averages over energy, so counts and shares are approximate.", "A shell's centre is the mean energy of the middle 80% of its filled states, over all its element's atoms, and its marks are the means around their 10% and 90% points. Its count includes its share of the bonds, so a formally empty shell has one too.", "Energies are from the valence-band top, and states are counted down to −12 eV. A shell may have gaps between its marks, so its centre is a mean and needn't be a level. Weight in a distant band can pull a mark far out, and the centre too.", "The shares of the highest filled and the lowest empty state are means over any states that are degenerate with them. Those within 0.3 eV can differ, since a flatter band nearby can outweigh that state.", "The rest of the states lies in shells that aren't named, such as most elements' outer s, or in no orbital, as between the atoms. Most metals' empty p shells aren't projected on, so their neighbours' counts and shares take in part of that weight.", "The remaining notes are on the crystal's structure and ground state.", "r²SCAN binds monovalent Cu in halides too weakly against divalent Cu and the metal, by 0.3 to 0.5 eV for each Cu atom in our tests against measurement. So it makes the real CuCl, CuBr and CuI unstable, and halides with less Cu too stable.", "r²SCAN+rVV10 puts Cu's and Ag's filled d levels too high, so such a compound's gap is typically 0.6 to 1.1 eV too narrow, and can close."], "caution": "Some of these results are doubtful; see the notes after them.", "values": {"filled_shells": {"N 2p": {"electrons_per_atom": 3.6, "centre_eV": -5.3, "lower_mark_eV": -10.0, "upper_mark_eV": -1.7}, "H 1s": {"electrons_per_atom": 0.7, "centre_eV": -6.37, "lower_mark_eV": -10.0, "upper_mark_eV": -3.9}, "Cu 3d": {"electrons_per_atom": 9.5, "centre_eV": -1.38, "lower_mark_eV": -3.4, "upper_mark_eV": -0.4}, "C 2p": {"electrons_per_atom": 2.8, "centre_eV": -5.36, "lower_mark_eV": -9.3, "upper_mark_eV": -1.9}, "Cl 3p": {"electrons_per_atom": 5.7, "centre_eV": -2.36, "lower_mark_eV": -3.8, "upper_mark_eV": -0.5}}, "shares_within_0.3_eV_of_the_valence_band_top_percent": {"Cu 3d": 54, "Cl 3p": 28, "C 2p": 11, "N 2p": 3, "the rest": 3}, "shares_within_0.3_eV_of_the_conduction_band_bottom_percent": {"C 2p": 65, "N 2p": 16, "Cu 3d": 9, "Cl 3p": 3, "H 1s": 1, "the rest": 6}, "shares_of_the_highest_filled_state_percent": {"Cu 3d": 50, "Cl 3p": 28, "C 2p": 16, "N 2p": 4, "the rest": 3}, "shares_of_the_lowest_empty_state_percent": {"C 2p": 64, "N 2p": 17, "Cu 3d": 9, "Cl 3p": 3, "H 1s": 1, "the rest": 5}}, "structure": {"cell": {"a": 7.858, "b": 9.354, "c": 10.476, "beta": 109.89}, "sites": [["N", "4e", 0.1641, 0.0112, 0.2879], ["H", "4e", 0.036, 0.5717, 0.1352], ["H", "4e", 0.1118, 0.7073, 0.5231], ["H", "4e", 0.198, 0.2195, 0.5852], ["H", "4e", 0.2793, 0.0594, 0.8005], ["H", "4e", 0.341, 0.5646, 0.6971], ["H", "4e", 0.4861, 0.1308, -0.0092], ["H", "4e", 0.5238, 0.2448, 0.1406], ["Cu", "4e", 0.3531, 0.1219, 0.4248], ["C", "4e", 0.0079, 0.5098, 0.2131], ["C", "4e", 0.0721, 0.6463, 0.5963], ["C", "4e", 0.1076, 0.1455, 0.9073], ["C", "4e", 0.1449, 0.0649, 0.8072], ["C", "4e", 0.2014, 0.5674, 0.6934], ["C", "4e", 0.2457, 0.2247, 0.0127], ["C", "4e", 0.4315, 0.2085, 0.0436], ["Cl", "4e", 0.3921, 0.5748, 0.1177]], "relaxed_in": "r²SCAN+rVV10", "starting_structure": "a measured one from the Crystallography Open Database"}, "ground_state": {"method": "r²SCAN+rVV10", "program": "our DFT code", "energy_above_hull_meV_per_atom": 216, "magnetic_order": "none"}, "notes_on_the_results": {"notes": ["What a shell has below the lowest energy that is counted, as in the 2s bands of N, O and F, is left out, so its count can be short. That limit may run through a band here, so the marks and centres of H 1s may depend on it."]}, "run_times": {"this_property": ["Our DFT code, r²SCAN+rVV10 single point with density of states (68 atoms, 36 k-points, 288-point k-mesh for the density of states): 2.2 min on 16 vCPUs (AMD EPYC)."]}}